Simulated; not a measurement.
{"title": "First ligand exchange, on amorphous InGaZnO₄ with 6.9 OH per nm²: Ti(NMe₂)₄ binds at O–H and loses NMe₂ as HNMe₂", "sort": "first ligand exchange", "process": "Steps of this sort occur in a precursor's half-cycle of atomic layer deposition. These molecules and this surface are one of many combinations that were calculated for comparison, and need not be a working process.", "equation": "O–H* + Ti(NMe₂)₄ → O–Ti(NMe₂)₃* + HNMe₂", "notation": "A star marks what is bound to the surface. NMe₂ is dimethylamido.", "surface": "amorphous InGaZnO₄ with 6.9 OH per nm²", "molecules": ["Ti(NMe₂)₄, tetrakis(dimethylamido)titanium (TDMAT)", "HNMe₂, dimethylamine"], "series": [{"series": "on several surfaces: Ti(NMe₂)₄ binds at X–H and loses NMe₂ as HNMe₂", "what_changes": "the surface", "here": "amorphous InGaZnO₄ with 6.9 OH per nm²"}, {"series": "on amorphous InGaZnO₄ with 6.9 OH per nm²: M(NMe₂)₄ binds at O–H and loses NMe₂ as HNMe₂", "what_changes": "the central atom M", "here": "Ti"}, {"series": "on amorphous InGaZnO₄ with 6.9 OH per nm²: TiL₄ binds at O–H and loses L as HL", "what_changes": "the ligand L", "here": "NMe₂"}], "method": {"slab": "The slab was cut from a glass that the learned potential PET-MAD-S 1.6 quenched from the melt, and that r²SCAN+rVV10 relaxed to zero stress. Its lower part is held, and carries three split water molecules. That potential placed the water, and annealed the slab, and r²SCAN+rVV10 then chose among several forms. This is one patch of 1.2 nm² of one glass, whose sites differ from each other and from other patches'. For this record DFT relaxed all but the 49 held atoms of the slab's 105 (Ga₁₂In₁₂Zn₁₂H₁₄O₅₅), in a periodic cell of 10.83 by 10.76 Å at 88° (1.16 nm²) that is 30 Å high.", "dft": "Plane-wave PAW DFT in our DFT code, with a cutoff of 540 eV (around which the plane waves fade out), the Γ point alone, Gaussian smearing of 0.01 eV and a dipole correction. Each gas is one molecule in a box, at the same cutoff. Structures were converged on r²SCAN+rVV10's own forces, to 0.03 eV/Å unless a doubt says otherwise, by our optimiser, in which a learned potential only chooses the next point. Each energy is then a single point with a search for lower electronic states, magnetic ones included. The values in HSE06-D3(BJ), rev-vdW-DF2 and RPBE are such single points on r²SCAN+rVV10's structures, and not those methods' own minima or saddles. RPBE has no dispersion term, so can put a state that dispersion binds, as it does a large adsorbed molecule, far too high.", "search": "Paths were searched with the potential PET-MAD (PET-MAD-S 1.6, learned from r²SCAN without spin), with D3(BJ) added. From 32 choices of reacting atoms it relaxed 268 poses with the bonds half made, tried to climb from 33 of them to saddles, and drove the bonds from 20 other starts, and found 40 paths, repeats included. The choices were of these sorts: at an OH bonded to one Ga, with that group's own hydrogen; at an OH bonded to two Zn, with that group's own hydrogen; at an OH bonded to one Ga and one In, with that group's own hydrogen; at an OH bonded to one Ga, with the proton of a neighbour, an OH bonded to one Ga; at an OH bonded to two Zn, with the proton of a neighbour, an OH bonded to one In and one Zn; at an OH bonded to one Ga, with the proton of a neighbour, an OH bonded to two Zn; at an OH bonded to one Ga and one In, with the proton of a neighbour, an OH bonded to one Ga and one In; at an OH bonded to one Ga and one In, with that group's own hydrogen, from a start that also touches an OH bonded to two Zn; and 3 more. A second learned potential made 192 further searches for saddles and relaxed 200 poses of the adsorbed gas. 3 of the lowest paths were then tried in DFT. The record gives one that runs downhill from the gas if there is one, and otherwise the lowest, preferring those without side reactions. Each saddle has a negative curvature in DFT, and was followed down on both sides. A lower path, or another reaction altogether, may exist. Any barrier between the gas and the path's start wasn't searched for in DFT.", "zero_point_terms": "They are harmonic, from the vibrations of 20 atoms at and around the reacting bonds, with all the others held. Each is for r²SCAN+rVV10's own states, and needn't suit a method whose value is between others. None is given for a value whose free molecule isn't wholly among those atoms.", "warnings": "The optimiser's points go through the program's interface for dynamics, which can warn of a trajectory's energy whenever the search jumps to an unrelated structure. A real change of electronic state at a given structure shows against its single point, and is then listed as a doubt."}, "known_errors": ["This sort of step missed our check against measurements. Against 4 measured apparent activation energies, of silanes with silica's OH and of water with Al–CH₃, with zero-point terms added, r²SCAN+rVV10 was off by 0.27 eV on average (31% of their mean size), and too low in 2. On the same structures the error was 0.26 eV (30%) in HSE06-D3(BJ), 0.28 eV (33%) in rev-vdW-DF2, 0.48 eV (56%) in RPBE. Of 5 differences over 0.3 eV between those cases, r²SCAN+rVV10 had the right sign in 3, and was off by 0.45 eV (55%) on average. One reference was measured in supercritical CO₂, and one is our slope through two measured rates. No barrier of a metal precursor, or on a nitride, was checked. As a rough test of energies, one molecule's ligand exchanges in r²SCAN+rVV10 released this share of a whole cycle's measured heat, which includes the film's condensation: 72% for Al₂O₃.", "In 97 random steps of this kind, searched with one potential, a second search with twice the tries found a path more than 0.1 eV lower, or one with no barrier, in 16, where barriers averaged 0.9 eV. Three slower ones hadn't ended, and neither search can find a mechanism that wasn't among its routes.", "On our structures, mostly of non-metals, VASP's single points repeated 133 of r²SCAN+rVV10's barriers to 0.008 eV on average (1% of their mean size), and 159 reaction energies to 0.012 eV (1%). A finer k-mesh moved such values by under 0.01 eV on average (under 1%), and by 0.17 eV at most.", "Energies are electronic ones, extrapolated to no smearing, with no zero-point, thermal or entropy terms and no spin–orbit coupling. They hold for this slab and coverage, and the slab's size wasn't varied for this case."], "doubts": ["Some of these results are doubtful; see the notes after them."], "reacting_bonds": {"site_and_mechanism": "at an OH bonded to one Ga and one In, with that group's own hydrogen, from a start that also touches an O atom bonded to two Ga and one Zn", "bonds_to_form": ["H96–N108", "Ti106–O82"], "bonds_to_break": ["O82–H96"], "pairs_that_the_search_drew_together": ["Ti106–O69"], "bonds_free_to_break_or_stay": ["Ti106–N108"]}, "outcome": "One saddle was found on the path. The path's largest rise is from the path's end to the products apart.", "values": [{"quantity": "barrier, with further reactions", "definition": "The energy of the saddle less that of the path's start. It isn't that of the equation as written, since other bonds have changed too (in the path's start, Ga81–N117 formed, and Ti106–N117 parted).", "eV": {"r²SCAN+rVV10": 0.0, "HSE06-D3(BJ)": 0.01, "rev-vdW-DF2": 0.0, "RPBE": 0.03}, "agreement": "The slab's 3 methods with dispersion span 0.01 eV.", "zero_point_term_to_add_eV": {"r²SCAN+rVV10": -0.04}}, {"quantity": "saddle's energy from the gas", "definition": "The energy of the saddle less that of the reactants apart. It's negative where the saddle lies below the gas's level.", "eV": {"r²SCAN+rVV10": -2.1, "HSE06-D3(BJ)": -1.96, "rev-vdW-DF2": -1.79, "RPBE": 0.44}, "agreement": "The slab's 3 methods with dispersion agree on the sign, and span 0.31 eV, or 15% of r²SCAN+rVV10's value. RPBE, without dispersion, has the opposite sign to r²SCAN+rVV10."}, {"quantity": "reverse barrier", "definition": "The energy of the saddle less that of the path's end.", "eV": {"r²SCAN+rVV10": 0.81, "HSE06-D3(BJ)": 0.72, "rev-vdW-DF2": 0.71, "RPBE": 0.53}, "agreement": "The slab's 3 methods with dispersion span 0.10 eV, or 12% of r²SCAN+rVV10's value.", "zero_point_term_to_add_eV": {"r²SCAN+rVV10": -0.15}}, {"quantity": "largest rise", "definition": "Each method's own largest rise from one state to a later one, between the reactants and the products, among the states that it calculated. In r²SCAN+rVV10 it's from the path's end to the products apart.", "eV": {"r²SCAN+rVV10": 0.61, "HSE06-D3(BJ)": 0.45, "rev-vdW-DF2": 0.5, "RPBE": 0.44}, "agreement": "The slab's 3 methods with dispersion span 0.16 eV, or 26% of r²SCAN+rVV10's value.", "zero_point_term_to_add_eV": {"r²SCAN+rVV10": -0.09}}, {"quantity": "reaction energy", "definition": "The energy of the products apart less that of the reactants apart. It's negative where the step releases energy. The surface after was relaxed from this path's end, and may not be in its lowest form.", "eV": {"r²SCAN+rVV10": -2.29, "HSE06-D3(BJ)": -2.23, "rev-vdW-DF2": -2.01, "RPBE": -0.71}, "agreement": "The slab's 3 methods with dispersion agree on the sign, and span 0.28 eV, or 12% of r²SCAN+rVV10's value. RPBE, without dispersion, has the same sign as r²SCAN+rVV10."}, {"quantity": "reaction energy before anything leaves", "definition": "The energy of the path's end less that of the reactants apart.", "eV": {"r²SCAN+rVV10": -2.9, "HSE06-D3(BJ)": -2.68, "rev-vdW-DF2": -2.51, "RPBE": -0.09}, "agreement": "The slab's 3 methods with dispersion agree on the sign, and span 0.39 eV, or 13% of r²SCAN+rVV10's value. RPBE, without dispersion, has the same sign as r²SCAN+rVV10."}, {"quantity": "desorption energy of what leaves", "definition": "The energy of the products apart less that of the path's end. It includes the surface's relaxation afterwards, and no barrier to it was searched for.", "eV": {"r²SCAN+rVV10": 0.61, "HSE06-D3(BJ)": 0.45, "rev-vdW-DF2": 0.5, "RPBE": -0.63}, "agreement": "The slab's 3 methods with dispersion agree on the sign, and span 0.16 eV, or 26% of r²SCAN+rVV10's value. RPBE, without dispersion, has the opposite sign to r²SCAN+rVV10.", "zero_point_term_to_add_eV": {"r²SCAN+rVV10": -0.09}}], "rate_constants": {"about": "log₁₀ of rates in s⁻¹ over one saddle at one site, by harmonic transition-state theory. Each takes its method's energies, and r²SCAN+rVV10's quantum vibrations of the atoms that the zero-point terms cover, with those under 50 cm⁻¹ raised to that. The spread is that of the methods with dispersion. It isn't the whole error, since tunnelling, other paths, anharmonic motion and the other atoms' entropy are left out. None is given where a barrier is too low for the theory, or from a molecule that the method binds by under 3kT. They haven't been checked against measurements, and aren't rates of growth or etching.", "tables": [{"of": "Backwards from the path's end over the saddle. The molecule can desorb instead, so this doesn't rank gases by how readily they react.", "rates": [{"celsius": 100, "log10_per_second": {"r²SCAN+rVV10": 3.8, "HSE06-D3(BJ)": 4.9, "rev-vdW-DF2": 5.1, "RPBE": null}, "spread_in_decades": 1.3}, {"celsius": 200, "log10_per_second": {"r²SCAN+rVV10": 5.7, "HSE06-D3(BJ)": 6.6, "rev-vdW-DF2": 6.7, "RPBE": null}, "spread_in_decades": 1.0}, {"celsius": 300, "log10_per_second": {"r²SCAN+rVV10": 7.0, "HSE06-D3(BJ)": 7.7, "rev-vdW-DF2": 7.8, "RPBE": null}, "spread_in_decades": 0.8}, {"celsius": 400, "log10_per_second": {"r²SCAN+rVV10": 7.9, "HSE06-D3(BJ)": 8.5, "rev-vdW-DF2": 8.6, "RPBE": null}, "spread_in_decades": 0.7}]}]}, "notes": ["A separate search over sites and conformers found no product of this equation alone that lies more than 0.05 eV below this path's."], "states": {"about": "All of these are r²SCAN+rVV10's, unless a key names another method. An atom's number is its place in the cell, and a bonded neighbour is any atom within about 1.3 times the sum of the covalent radii, which at a saddle can be a mere contact. Energies count from the surface before the step, with any arriving gas far away. An imaginary wavenumber is from DFT's curvature along a direction that the optimiser's model gave, so its size is a lower limit. Stiff vibrations are the harmonic ones above 1300 cm⁻¹, of the atoms around the reacting bonds alone. A slab's gap and edges are those of the whole thin slab at its k-points, surface states and underside included, so they aren't the material's own. Where a molecule has no bound empty level, its LUMO is a state of its box. The dipole is the whole cell's, and is positive where its positive end is on top.", "in_order": [{"state": "the surface before the step", "is": "a minimum", "lengths_Å": {"O82–H96": 0.96}, "stiff_vibrations_per_cm": [3837], "bonded_neighbours_Å": {"O69": "Zn73 1.88, Ga81 1.90, Ga84 1.93", "O82": "H96 0.96, Ga84 1.95, In63 2.11", "H96": "O82 0.96"}, "bader_charges_e": {"O69": -1.28, "O82": -1.25, "H96": 0.6}, "gap_eV": {"r²SCAN+rVV10": 1.91, "HSE06-D3(BJ)": 3.06}, "band_edges_from_the_vacuum_eV": {"r²SCAN+rVV10": {"highest_filled": -5.87, "lowest_empty": -3.96}, "HSE06-D3(BJ)": {"highest_filled": -6.7, "lowest_empty": -3.64}}, "dipole_e_Å": -0.32}, {"state": "the arriving gas", "is": "a molecule of TiC₈H₂₄N₄", "lengths_Å": {"Ti106–N108": 1.91}, "bonded_neighbours_Å": {"Ti106": "N117 1.91, N126 1.91, N135 1.91, N108 1.91", "N108": "C109 1.44, C107 1.45, Ti106 1.91"}, "bader_charges_e": {"Ti106": 2.07, "N108": -1.22}, "homo_lumo_gap_eV": {"r²SCAN+rVV10": 3.46, "HSE06-D3(BJ)": 4.55}}, {"state": "the path's start", "is": "a minimum", "energy_eV": -2.1, "lengths_Å": {"H96–N108": 1.62, "Ti106–O82": 2.93, "O82–H96": 1.04, "Ti106–O69": 1.94, "Ti106–N108": 2.04}, "bonded_neighbours_Å": {"O69": "Zn73 1.91, Ti106 1.94, Ga84 1.97", "O82": "H96 1.04, Ga84 1.93, In63 2.09", "H96": "O82 1.04", "Ti106": "N135 1.90, N126 1.95, N108 2.04, N117 2.35, O69 1.94", "N108": "C107 1.45, C109 1.46, Ti106 2.04"}, "bader_charges_e": {"O69": -1.27, "O82": -1.3, "H96": 0.59, "Ti106": 2.15, "N108": -1.19, "sum over the atoms from the gas": 0.12}, "gap_eV": {"r²SCAN+rVV10": 1.14, "HSE06-D3(BJ)": 2.01}, "dipole_e_Å": -0.1, "other_bonds_since_the_reactants": "Ga81–N117 formed, and O69–Ga81 and Ti106–N117 parted"}, {"state": "the saddle", "is": "a saddle", "energy_eV": -2.1, "lengths_Å": {"H96–N108": 1.49, "Ti106–O82": 2.91, "O82–H96": 1.09, "Ti106–O69": 1.93, "Ti106–N108": 2.07}, "angles_deg": {"O82–H96–N108": 166, "Ti106–N108–H96": 82, "H96–O82–Ti106": 51, "N108–Ti106–O82": 59}, "imaginary_wavenumber_per_cm": 114, "bonded_neighbours_Å": {"O69": "Zn73 1.92, Ti106 1.93, Ga84 1.98", "O82": "H96 1.09, Ga84 1.92, In63 2.08", "H96": "O82 1.09", "Ti106": "N135 1.90, N126 1.95, N108 2.07, N117 2.34, O69 1.93", "N108": "C107 1.45, C109 1.46, Ti106 2.07"}, "bader_charges_e": {"O69": -1.27, "O82": -1.3, "H96": 0.58, "Ti106": 2.16, "N108": -1.19}, "gap_eV": {"r²SCAN+rVV10": 1.2, "HSE06-D3(BJ)": 2.08}, "dipole_e_Å": -0.05, "other_bonds_since_the_reactants": "Ga81–N117 formed, and O69–Ga81 and Ti106–N117 parted"}, {"state": "the path's end", "is": "a minimum", "energy_eV": -2.9, "lengths_Å": {"H96–N108": 1.02, "Ti106–O82": 2.06, "O82–H96": 2.42, "Ti106–O69": 1.96, "Ti106–N108": 2.32}, "bonded_neighbours_Å": {"O69": "Zn73 1.89, Ti106 1.96, Ga84 1.98", "O82": "Ga84 1.91, Ti106 2.06, In63 2.09", "H96": "N108 1.02", "Ti106": "N135 1.94, N126 1.98, N117 2.29, N108 2.32, O69 1.96, O82 2.06", "N108": "H96 1.02, C107 1.47, C109 1.47, Ti106 2.32"}, "bader_charges_e": {"O69": -1.29, "O82": -1.29, "H96": 0.37, "Ti106": 2.21, "N108": -1.07}, "gap_eV": {"r²SCAN+rVV10": 1.28, "HSE06-D3(BJ)": 2.14}, "dipole_e_Å": -0.01, "other_bonds_since_the_reactants": "Ga81–N117 formed, and O69–Ga81 parted"}, {"state": "the surface after the step", "is": "a minimum", "lengths_Å": {"Ti106–O82": 1.9, "Ti106–O69": 1.98}, "bonded_neighbours_Å": {"O69": "Zn73 1.88, Ga84 1.94, Ti106 1.98", "O82": "Ti106 1.90, Ga84 1.96, In63 2.09", "Ti106": "O82 1.90, O69 1.98, N135 1.90, N126 1.95, N117 2.23"}, "bader_charges_e": {"O69": -1.29, "O82": -1.26, "Ti106": 2.17}, "gap_eV": {"r²SCAN+rVV10": 1.2, "HSE06-D3(BJ)": 2.09}, "band_edges_from_the_vacuum_eV": {"r²SCAN+rVV10": {"highest_filled": -4.85, "lowest_empty": -3.65}, "HSE06-D3(BJ)": {"highest_filled": -5.44, "lowest_empty": -3.35}}, "dipole_e_Å": -0.14, "other_bonds_since_the_reactants": "Ga81–N117 formed, and O69–Ga81 parted"}, {"state": "the leaving gas", "is": "a molecule of C₂H₇N", "lengths_Å": {"H96–N108": 1.01}, "bonded_neighbours_Å": {"H96": "N108 1.01", "N108": "H96 1.01, C107 1.45, C109 1.45"}, "bader_charges_e": {"H96": 0.34, "N108": -1.03}, "homo_lumo_gap_eV": {"r²SCAN+rVV10": 5.14, "HSE06-D3(BJ)": 5.58}}]}, "structures": {"about": "Positions in Å of the reacting groups and the atoms that hold them, with the vacuum along +z. The slab is periodic in its plane, so two bonded atoms may be printed a cell apart. The minima and saddles are r²SCAN+rVV10's.", "the path's start": "In63 12.42 2.60 16.08; O69 10.48 6.63 17.12; Zn73 10.09 8.35 16.38; Ga81 7.84 6.12 16.43; O82 11.63 4.20 17.15; Ga84 10.97 5.33 15.73; H96 12.03 4.76 17.92; Ti106 10.28 6.07 18.96; C107 13.08 5.28 20.11; N108 12.32 5.90 19.04; C109 13.19 6.82 18.32; H110 13.92 4.68 19.71; H111 13.53 6.04 20.77; H112 12.45 4.63 20.71; H113 13.62 7.57 19.00; H114 12.65 7.34 17.54; H115 14.05 6.30 17.85; C116 7.94 4.10 18.26; N117 8.09 5.57 18.26; C118 7.00 6.10 19.10; H119 7.02 3.79 17.73; H120 8.80 3.62 17.78; H121 7.88 3.73 19.28; H122 6.87 7.18 18.95; H123 7.20 5.91 20.16; H124 6.04 5.63 18.84; C125 9.53 4.68 21.50; N126 10.11 4.55 20.17; C127 10.48 3.16 19.95; H128 9.21 5.70 21.69; H129 10.25 4.39 22.28; H130 8.66 4.02 21.62; H131 10.89 3.02 18.96; H132 11.22 2.82 20.69; H133 9.61 2.50 20.06; C134 8.94 8.60 19.91; N135 9.93 7.57 20.06; C136 10.76 7.80 21.23; H137 8.43 8.52 18.95; H138 8.17 8.54 20.69; H139 9.40 9.60 19.99; H140 11.46 6.98 21.39; H141 11.34 8.73 21.13; H142 10.14 7.90 22.14", "the saddle": "In63 12.42 2.60 16.08; O69 10.47 6.63 17.12; Zn73 10.09 8.35 16.37; Ga81 7.84 6.12 16.42; O82 11.66 4.21 17.15; Ga84 10.98 5.32 15.73; H96 12.06 4.82 17.95; Ti106 10.26 6.03 18.94; C107 13.08 5.24 20.08; N108 12.33 5.86 19.00; C109 13.18 6.84 18.33; H110 13.97 4.72 19.69; H111 13.45 6.00 20.79; H112 12.47 4.53 20.62; H113 13.52 7.61 19.04; H114 12.64 7.33 17.53; H115 14.08 6.38 17.91; C116 7.90 4.10 18.25; N117 8.08 5.57 18.26; C118 7.00 6.13 19.09; H119 6.98 3.81 17.72; H120 8.75 3.61 17.78; H121 7.83 3.73 19.28; H122 6.90 7.20 18.95; H123 7.18 5.93 20.15; H124 6.03 5.68 18.82; C125 9.53 4.60 21.45; N126 10.11 4.48 20.12; C127 10.46 3.10 19.87; H128 9.21 5.62 21.66; H129 10.25 4.29 22.23; H130 8.66 3.94 21.56; H131 10.87 2.97 18.87; H132 11.21 2.74 20.60; H133 9.59 2.44 19.97; C134 8.98 8.59 19.91; N135 9.93 7.52 20.07; C136 10.75 7.69 21.25; H137 8.47 8.54 18.95; H138 8.20 8.56 20.69; H139 9.48 9.57 20.00; H140 11.41 6.84 21.40; H141 11.36 8.60 21.18; H142 10.12 7.80 22.15", "the path's end": "In63 12.24 2.65 16.12; O69 10.61 6.72 17.02; Zn73 10.11 8.44 16.41; Ga81 8.02 6.12 16.59; O82 11.48 4.30 17.15; Ga84 10.98 5.36 15.64; H96 13.06 6.11 17.41; Ti106 10.79 5.58 18.61; C107 14.01 5.30 19.00; N108 13.02 6.21 18.42; C109 13.36 7.61 18.72; H110 15.02 5.50 18.62; H111 14.01 5.42 20.09; H112 13.73 4.27 18.79; H113 13.31 7.76 19.80; H114 12.65 8.27 18.24; H115 14.37 7.85 18.39; C116 8.30 3.85 18.19; N117 8.54 5.31 18.30; C118 7.64 5.83 19.34; H119 7.30 3.64 17.79; H120 9.05 3.38 17.56; H121 8.36 3.39 19.18; H122 7.68 6.92 19.38; H123 7.91 5.44 20.33; H124 6.60 5.54 19.13; C125 10.20 4.02 21.13; N126 10.93 4.07 19.87; C127 11.49 2.76 19.63; H128 9.70 4.96 21.34; H129 10.87 3.78 21.97; H130 9.44 3.22 21.11; H131 12.21 2.77 18.82; H132 12.00 2.38 20.53; H133 10.71 2.02 19.38; C134 9.94 8.14 19.85; N135 10.64 6.89 20.04; C136 11.32 6.90 21.31; H137 9.38 8.14 18.91; H138 9.23 8.33 20.67; H139 10.64 9.00 19.82; H140 11.95 6.01 21.41; H141 11.96 7.79 21.42; H142 10.61 6.92 22.15"}, "notes_on_the_results": {"doubts": ["By the path's start, Ga81–N117 formed, and Ti106–N117 parted too. The equation doesn't show that, and the energies include it.", "One of the potential's lowest adsorbed complexes reacted as DFT relaxed it, by this step or another, so there may be a way with no barrier, or a deeper well before the saddle."]}, "run_times": ["search for the step's paths with the learned potential PET-MAD and D3(BJ) (142 atoms): 6,016 s on 16 vCPUs (AMD EPYC).", "first guesses at the step's saddles with the learned potential PET-MAD and D3(BJ) (142 atoms): 661 s on 16 vCPUs (AMD EPYC).", "searches for saddles and their ends with a learned potential, and not DFT, 3 runs (142 atoms): 56 to 309 s each on one shared H100.", "turning groups about their bonds, with no energies: 3 s on 4 vCPUs (Intel Xeon).", "relaxations with a learned potential, and not DFT, 2 runs (132 to 142 atoms): 40 to 58 s each on one shared H100.", "checks of the proposed structures with the learned potential PET-MAD and D3(BJ), 2 runs (142 atoms): 111 to 496 s each on 8 vCPUs (AMD EPYC).", "r²SCAN+rVV10 relaxation in our DFT code, with the learned potential PET-MAD choosing the steps, 10 runs (105 to 142 atoms): 58 to 319 s each on 16 vCPUs (AMD EPYC, AMD EPYC 9755, Intel Xeon).", "r²SCAN+rVV10 single point in our DFT code, with a search for lower electronic states, 13 runs (105 to 142 atoms): 77 to 214 s each on 16 vCPUs (AMD EPYC, Intel Xeon, Intel Xeon 6975P-C).", "r²SCAN+rVV10 relaxation of a molecule in our DFT code, with the learned potential PET-MAD choosing the steps (37 atoms): 52 s on 16 vCPUs (AMD EPYC).", "r²SCAN+rVV10 single point of a molecule in our DFT code, with a search for lower electronic states (37 atoms): 44 s on 16 vCPUs (AMD EPYC).", "r²SCAN+rVV10 search for saddles and their ends in our DFT code, with the learned potential PET-MAD choosing the steps (142 atoms): 3,805 s on 16 vCPUs (AMD EPYC).", "search for the lowest product with the learned potential PET-MAD and D3(BJ) (142 atoms): 1,067 s on 16 vCPUs (AMD EPYC).", "r²SCAN+rVV10 relaxation of a molecule in our DFT code, with the learned potential PET-MAD choosing the steps, 2 runs (10 atoms): 21 to 40 s each on 8 vCPUs (AMD EPYC, AMD EPYC 9755).", "r²SCAN+rVV10 single point of a molecule in our DFT code, with a search for lower electronic states, 2 runs (10 atoms): 19 to 28 s each on 8 vCPUs (AMD EPYC, Intel Xeon).", "rev-vdW-DF2 single point of a molecule in our DFT code, with a search for lower electronic states (37 atoms): 24 s on 16 vCPUs (AMD EPYC).", "RPBE single point of a molecule in our DFT code, with a search for lower electronic states (37 atoms): 13 s on 16 vCPUs (AMD EPYC).", "HSE06-D3(BJ) single point of a molecule in our DFT code, with a search for lower electronic states (37 atoms): 13 s on one H200.", "rev-vdW-DF2 single point of a molecule in our DFT code, with a search for lower electronic states (10 atoms): 26 s on 8 vCPUs (Intel Xeon).", "RPBE single point of a molecule in our DFT code, with a search for lower electronic states (10 atoms): 32 s on 8 vCPUs (Intel Xeon).", "HSE06-D3(BJ) single point of a molecule in our DFT code, with a search for lower electronic states (10 atoms): 31 s on 8 vCPUs (Intel Xeon).", "rev-vdW-DF2 single point in our DFT code, with a search for lower electronic states (105 atoms): 56 s on 16 vCPUs (AMD EPYC).", "RPBE single point in our DFT code, with a search for lower electronic states (105 atoms): 48 s on 16 vCPUs (AMD EPYC).", "HSE06-D3(BJ) single point in our DFT code, with a search for lower electronic states (105 atoms): 14 s on one H200.", "rev-vdW-DF2 single points on 4 structures in our DFT code, with a search for lower electronic states (142 atoms): 438 s on 16 vCPUs (Intel Xeon).", "RPBE single points on 4 structures in our DFT code, with a search for lower electronic states (142 atoms): 458 s on 16 vCPUs (Intel Xeon).", "HSE06-D3(BJ) single points on 4 structures in our DFT code, with a search for lower electronic states (142 atoms): 1,900 s on 16 vCPUs (Intel Xeon).", "r²SCAN+rVV10 force constants by finite differences in our DFT code, 6 runs (37 to 142 atoms): 271 to 2,116 s each on 16 vCPUs (AMD EPYC, Intel Xeon).", "r²SCAN+rVV10 force constants by finite differences in our DFT code (10 atoms): 323 s on 8 vCPUs (Intel Xeon)."]}